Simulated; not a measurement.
{"formula": "GaN", "space_group": "P6_3mc", "property": "point defect", "of": {"defect": "interstitial Mo"}, "method": {"name": "r²SCAN supercell at one k-point, searched from several starting structures in PBEsol, corrected for its size, and set against HSE06's band edges, with the energies of the states that are stable or nearly so from a larger supercell of 140 atoms", "program": "VASP 6.6.1, with our DFT code for the band edges and the permittivity, and pydefect 0.10.1 for the correction", "known_error": "Twenty-nine levels of Ti to Cu, nearly all in tetrahedral semiconductors, were 0.2 eV from measured ones on average, but both in gaps of over 3.5 eV were 0.8 too high; formation energies were 0.5 eV off for Schottky and Frenkel pairs, nearly all in halides, and a like calculation of neutral oxygen vacancies was 0.8 eV off; those tests had no larger supercell and no 4d or 5d guest."}, "notes": ["Charges from +6 to 0 were calculated, in a supercell of 72 atoms whose images lie 9.5 Å apart. There, at one mean-value k-point, away from Γ, VASP relaxed 24 defect structures with PBEsol, and then, with r²SCAN, the best at each charge that the defect held. A relaxation stops, often at its first step in the second functional, once it is predicted to gain under 4 meV more in the first or 8 meV in the second, and that gain is counted. One that runs out of steps may have up to 50 meV left. The size correction (after Kumagai and Oba) uses a static permittivity of 9.6 to 10.6 by axis.", "Where Mo has a partly filled d or f shell, its levels are less sure, since r²SCAN misplaces such a shell.", "N₂ is taken as no richer than at 1000 K and 1 bar, and all else is at 0 K.", "The remaining notes are on the crystal's structure and ground state.", "The gap in r²SCAN is typically 20 to 30% too narrow, by our tests."], "caution": "Some of these results are doubtful; see the notes after them.", "structure": {"cell": {"a": 3.183, "c": 5.183}, "sites": [["Ga", "2b", "1/3", "2/3", 0], ["N", "2b", "1/3", "2/3", 0.3768]], "relaxed_in": "r²SCAN", "starting_structure": "a calculated one from the Materials Project"}, "values": {"host_band_gap_eV": 3.2, "stable_charges": [4, 3, 2, 1, 0], "further_charges_may_be_stable": true, "transition_levels": [{"charges": "+4/+3", "above_valence_band_eV": 0.7, "below_conduction_band_eV": 2.5}, {"charges": "+3/+2", "above_valence_band_eV": 1.54, "below_conduction_band_eV": 1.66}, {"charges": "+2/+1", "above_valence_band_eV": 2.45, "below_conduction_band_eV": 0.75}, {"charges": "+1/0", "above_valence_band_eV": null, "below_conduction_band_eV": null}], "formation_energy_with_fermi_level_at_valence_band_top_eV": {"+5": 2.27, "+4": 2.22, "+3": 2.92, "+2": 4.46, "+1": 6.91, "0": null}, "formation_energy_with_fermi_level_in_mid_gap_eV": 7.66, "growth_for_these_energies": {"favours_the_defect": "most", "chemical_potentials_from_elements_at_0_K_eV": {"Mo": -0.16}, "in_equilibrium_with": ["N₂ gas at 1000 K and 1 bar", "solid Mo₃Ga from the Materials Project"]}, "unpaired_electrons": {"+4": 0, "+3": 3, "+2": 2, "+1": 1}, "capture_of_a_carrier": {"charge_before": 3, "captures": "electron", "zero_phonon_line_eV": 1.66, "relaxation_energy_eV": 0.59, "mean_phonon_energy_meV": 62, "huang_rhys_factor": 9.6, "classical_barrier_to_nonradiative_capture_eV": 0.48, "emission_peak_if_radiative_eV": 1.06, "emission_width_at_300_K_eV": 0.49}}, "ground_state": {"method": "r²SCAN", "program": "our DFT code", "energy_above_hull_meV_per_atom": 0, "magnetic_order": "none"}, "notes_on_the_results": {"notes": ["Aligned by the mean electrostatic potential, HSE06's valence-band top lies 0.56 eV below r²SCAN's, and its conduction-band bottom 0.30 eV above r²SCAN's, whose gap is 2.34 eV with the supercell's settings. Unless it is said below, a deep level stays put while those edges move, so its depth changes by that edge's shift.", "With r²SCAN, VASP also relaxed the states that are stable or nearly so in a larger supercell, of 140 atoms whose images lie 12.2 Å apart, and corrected them likewise. That changed their energies by −0.37 eV at +5, −0.25 eV at +4, −0.14 eV at +3, −0.10 eV at +2, −0.13 eV at +1 and −0.26 eV at 0. The results include those changes, while the structures, the relaxation that follows a capture and any other state's energy are the first cell's. Counting from the valence-band top, the first cell alone gave (+4/+3) at 0.59 eV; (+3/+2) at 1.50 eV; (+2/+1) at 2.47 eV; (+1/0) not settled. A still larger cell might move (+4/+3) and the formation energy by up to as much again, either way.", "The level (+1/0) isn't given: a further electron may well be held like the one before it, but this method can't show how deeply. It isn't known whether the defect can turn negative.", "At a charge of +4, it has 1 N at 1.76 Å, and one Ga atom has moved 1.0 Å away from it. At a charge of +3, with three unpaired electrons and 79% of the atoms' spin on one Mo, it has 5 N at 2.04 to 2.27 Å and 3 Ga at 2.42 to 2.46 Å, and one Ga atom has moved 0.9 Å away from it. At a charge of +2, with two unpaired electrons and 80% of the atoms' spin on one Mo, it has 6 N at 2.07 to 2.48 Å and 3 Ga at 2.30 to 2.41 Å, and one Ga atom has moved 0.7 Å away from it. At a charge of +1, with one unpaired electron and 84% of the atoms' spin on one Mo, it has 6 N at 2.24 to 2.39 Å and 6 Ga at 2.29 to 2.66 Å.", "From its element at 0 K, whatever else that would form, it costs 0.16 eV less.", "At a charge of +3 the defect can capture an electron from the conduction-band bottom, which frees 1.66 eV. The atoms then move, by 1.8 amu^½ Å in mass-weighted distance, and give 0.59 eV to phonons, so the emission peaks at 1.06 eV. Of that relaxation, 0.15 eV is the correction for the cell's size, mostly for the ions' polarisation beyond it. The motion and its forces are only those within the cell. By the forces that set off that motion, the phonons' mean energy is 62 meV, and so the Huang–Rhys factor is 9.6. That makes the band 0.45 eV wide at half its height in the cold, and 0.49 eV at 300 K. The two states' parabolas cross 0.48 eV up, which is the classical barrier to capture without light. Any error in HSE06's gap passes into these energies. Stiff modes rule the phonons' mean energy, so the Huang–Rhys factor is a lower bound. This isn't the light of a transition within Mo's own d or f shells, which wasn't calculated. In our tests in GaN, this method's emission peaks were 0.15 to 0.9 eV too low.", "These further numbers aren't settled. By r²SCAN's own states, at +6, +5, +4, +3, +2, +1 and 0, (+1/0) lies 0.07 eV inside the conduction band.", "These numbers aren't settled, and are only for information. With the Fermi level at the valence-band top, the formation energy came out at 10.08 eV or less at a charge of 0. A bound isn't a run's energy, but that of the next charge with a weakly bound carrier added.", "With the Fermi level at the valence-band top, the formation energy is 3.84 eV at a charge of +6. By these runs that charge is never stable, and in a larger cell the defect may not keep it.", "The size correction reaches 6.3 eV in the first supercell, so the energy at a charge of +5, +4 and +3 is less sure. Each charge's spin was chosen at a k-point that splits degenerate levels, and in PBEsol unless another came close there, so a higher one may be the true one. Only its likeliest places were calculated, so a lower one may have been missed. Only the nearest neighbours are listed, so longer bonds may be left out. HSE06 often makes so wide a gap too narrow, by a few tenths of an eV or, in the widest, by over 2 eV, so levels may lie further from one edge or both than is given, and one just inside the true gap may be missed. The edges' error also passes into the formation energies of charged states, and of those with a shallow or localised carrier.", "The functionals r²SCAN and HSE06 agree that this defect can turn positive (a donor level), and that it is stable at a charge of +4, +3, +2, +1 and 0. A level counts here however deep it is, and needn't dope the crystal. Further charges may be stable in each. Of the levels that can be compared, (+3/+2) differs most: r²SCAN and HSE06 put it 48% and 49% of the way up their gaps, and differ by 1% of the gap. Levels that aren't settled in r²SCAN or HSE06 are left out of this comparison, and the functionals may differ more on those. These results aren't independent: the hybrid starts from r²SCAN's structures and spins and tries no other charge, and r²SCAN takes HSE06's band edges. The defect wasn't calculated in DD-RSH-CAM.", "Across a series of dopants between the atoms in this crystal, r²SCAN, HSE06 and DD-RSH-CAM mostly agree on the trend of the levels that all three give as values. Among 7 dopants, 11 pairs of those levels have the same charges and lie at least 5% of the gap apart in some functional, and all three put 10 of these pairs in the same order. That leaves out any level that one of them doesn't settle, on which they may agree less. On whether a dopant can turn positive, negative, both or neither anywhere in the gap, they agree for 10 of the 10 whose stable charges all three give."]}, "run_times": {"this_property": ["Our DFT code, r²SCAN single point (4 atoms, 245 k-points): 5 s on 4 vCPUs (AMD EPYC).", "Our DFT code, HSE06 single point (4 atoms, 245 k-points): 9 s on 16 vCPUs (AMD EPYC).", "Our DFT code, r²SCAN single point with band energies (4 atoms, 486 k-points, bands at 4 k-points): 3 s on 4 vCPUs (AMD EPYC).", "Our DFT code, r²SCAN DFPT Γ-point phonons, permittivity and Born charges with their ground state (4 atoms, 486 k-points, further k-points of its own for the field's response): 17 s on 4 vCPUs (AMD EPYC).", "pydefect, finite-size charge corrections, 34 runs: 1 to 3 s each on 4 vCPUs (AMD EPYC), summing to 63 s.", "Its runs, timed or not, include those on the perfect crystal, and any on an element, but not those behind its hull of competing phases."]}}